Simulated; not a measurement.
{"formula": "CaHf7O15", "space_group": "P1", "property": "band gap", "method": {"name": "HSE06, without phonons or spin–orbit coupling, but for the values that name the coupling", "program": "dft", "known_error": "In our tests on crystals other than halides to which it gave 4 to 6 eV, HSE06 missed 14 measured band gaps by 0.4 eV on average, nearly always too narrow, and 28 edges of absorption by as much, either way."}, "notes": ["The change that spin–orbit coupling makes to the gap is from HSE06 made self-consistent with it.", "Coordinates of k are in the reciprocal axes of the conventional cell."], "values": {"band_gap_eV": 5.84, "gap_type": "indirect, but nearly direct", "valence_top_at": "zone-boundary point k = (0.5, −0.5, 0)", "conduction_bottom_at": "Γ", "least_direct_gap_eV": 5.86, "least_direct_gap_at": "Γ", "band_gap_with_spin_orbit_eV": 5.83, "least_direct_gap_with_spin_orbit_eV": 5.86}, "structure": {"cell": {"a": 7.2, "b": 7.319, "c": 10.192, "alpha": 90.66, "beta": 90.56, "gamma": 90.11}, "sites": [["Ca", "1a", -0.0003, 0, 0.0006], ["Ca", "1a", 0.0101, 0.5025, 0.5091], ["Hf", "1a", 0.0153, 0.4987, 0.0156], ["Hf", "1a", 0.2503, 0.7672, 0.2568], ["Hf", "1a", 0.2529, 0.2671, 0.2646], ["Hf", "1a", 0.2577, 0.2552, 0.7644], ["Hf", "1a", 0.2635, 0.7178, 0.7602], ["Hf", "1a", 0.4896, 0.5013, 0.0157], ["Hf", "1a", 0.5028, 0.5268, 0.4901], ["Hf", "1a", 0.5056, 0.023, 0.0205], ["Hf", "1a", 0.516, 0.001, 0.4946], ["Hf", "1a", 0.7457, 0.2118, 0.7497], ["Hf", "1a", 0.7517, 0.7498, 0.7471], ["Hf", "1a", 0.7626, 0.7446, 0.2379], ["Hf", "1a", 0.7681, 0.2488, 0.2587], ["Hf", "1a", 0.9961, 0.9957, 0.4951], ["O", "1a", 0.03, 0.2372, 0.3832], ["O", "1a", 0.0299, 0.7429, 0.1284], ["O", "1a", 0.0361, 0.1904, 0.6475], ["O", "1a", 0.0597, 0.7839, 0.6298], ["O", "1a", 0.2463, 0.4904, 0.8886], ["O", "1a", 0.259, 0.4827, 0.134], ["O", "1a", 0.2583, 0.965, 0.4117], ["O", "1a", 0.2661, 0.5382, 0.3762], ["O", "1a", 0.2682, 0.033, 0.1518], ["O", "1a", 0.2802, 0.9832, 0.8658], ["O", "1a", 0.2915, 0.4758, 0.6413], ["O", "1a", 0.4662, 0.7609, 0.1102], ["O", "1a", 0.4711, 0.162, 0.6562], ["O", "1a", 0.471, 0.7709, 0.6182], ["O", "1a", 0.4696, 0.2581, 0.4041], ["O", "1a", 0.5286, 0.2634, 0.1401], ["O", "1a", 0.5296, 0.2754, 0.8896], ["O", "1a", 0.5374, 0.7614, 0.3682], ["O", "1a", 0.5383, 0.6699, 0.8578], ["O", "1a", 0.7175, 0.9832, 0.8701], ["O", "1a", 0.728, 0.4824, 0.6455], ["O", "1a", 0.7385, 0.4873, 0.3597], ["O", "1a", 0.7408, 0.9871, 0.1368], ["O", "1a", 0.7506, 0.0402, 0.386], ["O", "1a", 0.7503, 0.5409, 0.0928], ["O", "1a", 0.7611, 0.9759, 0.6224], ["O", "1a", 0.9502, 0.2882, 0.8802], ["O", "1a", 0.9688, 0.6961, 0.8658], ["O", "1a", 0.9758, 0.7692, 0.3673], ["O", "1a", 0.9875, 0.2746, 0.1409]], "relaxed_in": "r²SCAN", "starting_structure": "a calculated one from the Open Quantum Materials Database"}, "ground_state": {"method": "r²SCAN", "program": "dft", "energy_above_hull_meV_per_atom": 58, "band_gap_eV": 4.72, "band_gap_with_spin_orbit_eV": 4.72, "magnetic_order": "none"}, "run_times": {"this_property": ["HSE06 single point with band energies (46 atoms, 12 k-points, bands at 6 k-points): 80 s on 32 vCPUs (AMD EPYC).", "HSE06 single point (46 atoms, 8 k-points): 78 s on 16 vCPUs (Intel Xeon).", "HSE06+SOC single point (46 atoms, 8 k-points): 5.2 min on 32 vCPUs (AMD EPYC).", "Together these used 3.8 vCPU-hours."]}}